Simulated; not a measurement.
{"material": "amorphous Zn₀.₉Sr₀.₁O₁ on GaN", "family": "amorphous insulators on GaN and silicon carbide", "design": {"channel": "GaN", "host": "Zn", "guest": "Sr", "share": 0.1, "nitrogen": 0}, "what": "one periodic stack of amorphous Zn₀.₉Sr₀.₁O₁ and GaN(0001), with two interfaces", "formula": "Ga120Sr7Zn64H18N120O80", "method": "Quenched from the melt with the learned potential PET-MAD, and partly relaxed in r²SCAN with the channel's inner planes held. The barriers use this stack's line-up, HSE06 edges for the channel, and dielectric-dependent PBE0 edges for the vibrating glass. The channel is two mirrored halves, whose backs are capped with hydrogen and face each other across a gap.", "check_against_measurements": {"summary": "Barriers for holes were compared with 18 photoemission values from three groups, mostly of simple oxides on GaN. A change of insulator within one group's values was 0.63 eV off, against 1.03 eV for predicting no change, but among the metal oxides alone it was hardly better than predicting no change. Barriers for electrons failed the same check (1.6 eV off, no better than no change), and oxynitrides, the interface's own dipole and the other properties are unchecked.", "properties": {"barrier for holes": {"bar": "missed, with an error in a change of 0.63 eV, where 0.5 was allowed and predicting no change gives 1.03", "least_change_taken_as_resolved": "0.65 eV"}}, "failed": {"barrier for electrons": "an error in a change of 1.63 eV, against a bar of 0.50 and 1.60 for predicting no change"}}, "known_limit": "Against 12 measured cases on GaN and SiC, ten of this method's conduction edges were within about 0.8 eV, as often high as low. MgO's was about 3 eV too low, and that of an oxide of Al and Ti 1.5 eV too high. So a change in the barrier for electrons between insulators was no better than predicting none.", "caveats": ["By our own rule, a cell is partly crystallised if its cations' strongest Bragg peak is over half a perfect crystal's. Glassy ones have 0.15 to 0.4 of it, and some lie between.", "The hybrid's gaps of these glasses can miss those of real films by about 2 eV either way. Silica's is 9.9 eV against a measured 8.9 (Afanas'ev and Stesmans, 2000), and MgO's barriers on GaN are 2.3 eV for holes and 0.1 for electrons, against a measured 1.2 and 2.8 (Supardan and colleagues, 2019)."], "against_photoemission": "This very pair wasn't compared. In the check's ZnO on GaN, the barrier for holes is 0.71 eV below one group's measured value. This design may miss by another amount.", "quench_ps": 14.1, "partly_crystallised": false, "strongest_bragg_peak_of_the_cations": 0.387, "barriers_ev": {"electrons": -0.356, "holes": 0.42}, "r2scan_gap_at_one_k_point_ev": 1.643, "largest_force_left_ev_angstrom": 0.148, "structure_from_learned_potential": {"lattice_angstrom": [[9.567, 5.524, 0.0], [-9.567, 5.524, 0.0], [0.0, 0.0, 49.536]], "sites_fractional": [["Ga", 0.0008, 0.5024, 0.5662], ["Ga", 0.1689, 0.8357, 0.5663], ["Ga", 0.0035, 0.0024, 0.5658], ["Ga", 0.1691, 0.3374, 0.5672], ["Ga", 0.3355, 0.6668, 0.5665], ["Ga", 0.3347, 0.1681, 0.5657], ["Ga", 0.5023, 0.5005, 0.5662], ["Ga", 0.667, 0.8354, 0.566], ["Ga", 0.5021, 0.0004, 0.5656], ["Ga", 0.6698, 0.3345, 0.5648], ["Ga", 0.8349, 0.6697, 0.5657], ["Ga", 0.8348, 0.1654, 0.566], ["N", 0.1689, 0.6685, 0.5538], ["N", 0.3346, 0.0016, 0.5533], ["N", 0.1691, 0.1702, 0.5536], ["N", 0.3362, 0.5011, 0.5536], ["N", 0.5006, 0.8337, 0.553], ["N", 0.5019, 0.3342, 0.5534], ["N", 0.6675, 0.6676, 0.5534], ["N", 0.8355, 0.9998, 0.5532], ["N", 0.6688, 0.1672, 0.5531], ["N", 0.8344, 0.5031, 0.553], ["N", 0.0024, 0.8347, 0.5534], ["N", 0.0016, 0.3353, 0.5538], ["Ga", 0.1671, 0.6669, 0.5142], ["Ga", 0.3334, 0.0001, 0.5139], ["Ga", 0.167, 0.1675, 0.5141], ["Ga", 0.3335, 0.5, 0.5142], ["Ga", 0.5, 0.8331, 0.5139], ["Ga", 0.5001, 0.3335, 0.5138], ["Ga", 0.6667, 0.6668, 0.514], ["Ga", 0.8335, 0.9999, 0.5139], ["Ga", 0.667, 0.1665, 0.5138], ["Ga", 0.8338, 0.5006, 0.5137], ["Ga", 0.0005, 0.8335, 0.5139], ["Ga", 0.0005, 0.3336, 0.5143], ["N", 0.0, 0.5, 0.5011], ["N", 0.1667, 0.8333, 0.5011], ["N", 0.0, 0.0, 0.5011], ["N", 0.1667, 0.3333, 0.5011], ["N", 0.3333, 0.6667, 0.5011], ["N", 0.3333, 0.1667, 0.5011], ["N", 0.5, 0.5, 0.5011], ["N", 0.6667, 0.8333, 0.5011], ["N", 0.5, 0.0, 0.5011], ["N", 0.6667, 0.3333, 0.5011], ["N", 0.8333, 0.6667, 0.5011], ["N", 0.8333, 0.1667, 0.5011], ["Ga", 0.0, 0.5, 0.4615], ["Ga", 0.1667, 0.8333, 0.4615], ["Ga", 0.0, 0.0, 0.4615], ["Ga", 0.1667, 0.3333, 0.4615], ["Ga", 0.3333, 0.6667, 0.4615], ["Ga", 0.3333, 0.1667, 0.4615], ["Ga", 0.5, 0.5, 0.4615], ["Ga", 0.6667, 0.8333, 0.4615], ["Ga", 0.5, 0.0, 0.4615], ["Ga", 0.6667, 0.3333, 0.4615], ["Ga", 0.8333, 0.6667, 0.4615], ["Ga", 0.8333, 0.1667, 0.4615], ["N", 0.1667, 0.6667, 0.4486], ["N", 0.3333, 1.0, 0.4486], ["N", 0.1667, 0.1667, 0.4486], ["N", 0.3333, 0.5, 0.4486], ["N", 0.5, 0.8333, 0.4486], ["N", 0.5, 0.3333, 0.4486], ["N", 0.6667, 0.6667, 0.4486], ["N", 0.8333, 1.0, 0.4486], ["N", 0.6667, 0.1667, 0.4486], ["N", 0.8333, 0.5, 0.4486], ["N", 0.0, 0.8333, 0.4486], ["N", 1.0, 0.3333, 0.4486], ["Ga", 0.1667, 0.6667, 0.4091], ["Ga", 0.3333, 1.0, 0.4091], ["Ga", 0.1667, 0.1667, 0.4091], ["Ga", 0.3333, 0.5, 0.4091], ["Ga", 0.5, 0.8333, 0.4091], ["Ga", 0.5, 0.3333, 0.4091], ["Ga", 0.6667, 0.6667, 0.4091], ["Ga", 0.8333, 1.0, 0.4091], ["Ga", 0.6667, 0.1667, 0.4091], ["Ga", 0.8333, 0.5, 0.4091], ["Ga", 0.0, 0.8333, 0.4091], ["Ga", 1.0, 0.3333, 0.4091], ["N", 0.0, 0.5, 0.3962], ["N", 0.1667, 0.8333, 0.3962], ["N", 0.0, 0.0, 0.3962], ["N", 0.1667, 0.3333, 0.3962], ["N", 0.3333, 0.6667, 0.3962], ["N", 0.3333, 0.1667, 0.3962], ["N", 0.5, 0.5, 0.3962], ["N", 0.6667, 0.8333, 0.3962], ["N", 0.5, 0.0, 0.3962], ["N", 0.6667, 0.3333, 0.3962], ["N", 0.8333, 0.6667, 0.3962], ["N", 0.8333, 0.1667, 0.3962], ["Ga", 0.0, 0.5, 0.3567], ["Ga", 0.1667, 0.8333, 0.3567], ["Ga", 0.0, 0.0, 0.3567], ["Ga", 0.1667, 0.3333, 0.3567], ["Ga", 0.3333, 0.6667, 0.3567], ["Ga", 0.3333, 0.1667, 0.3567], ["Ga", 0.5, 0.5, 0.3567], ["Ga", 0.6667, 0.8333, 0.3567], ["Ga", 0.5, 0.0, 0.3567], ["Ga", 0.6667, 0.3333, 0.3567], ["Ga", 0.8333, 0.6667, 0.3567], ["Ga", 0.8333, 0.1667, 0.3567], ["N", 0.1667, 0.6667, 0.3438], ["N", 0.3333, 1.0, 0.3438], ["N", 0.1667, 0.1667, 0.3438], ["N", 0.3333, 0.5, 0.3438], ["N", 0.5, 0.8333, 0.3438], ["N", 0.5, 0.3333, 0.3438], ["N", 0.6667, 0.6667, 0.3438], ["N", 0.8333, 1.0, 0.3438], ["N", 0.6667, 0.1667, 0.3438], ["N", 0.8333, 0.5, 0.3438], ["N", 0.0, 0.8333, 0.3438], ["N", 1.0, 0.3333, 0.3438], ["H", 0.3333, 1.0, 0.3232], ["H", 0.1667, 0.1667, 0.3232], ["H", 0.3333, 0.5, 0.3232], ["H", 0.5, 0.8333, 0.3232], ["H", 0.6667, 0.6667, 0.3232], ["H", 0.6667, 0.1667, 0.3232], ["H", 0.8333, 0.5, 0.3232], ["H", 0.0, 0.8333, 0.3232], ["H", 1.0, 0.3333, 0.3232], ["Ga", 0.0017, 0.5029, 0.9973], ["Ga", 0.17, 0.8362, 0.0001], ["Ga", 0.9995, 0.9996, 0.0018], ["Ga", 0.1697, 0.3308, 0.9973], ["Ga", 0.3292, 0.6645, 0.9982], ["Ga", 0.3374, 0.1702, 0.0001], ["Ga", 0.5015, 0.5036, 0.9994], ["Ga", 0.6671, 0.8332, 0.0012], ["Ga", 0.5012, 0.9984, 0.0013], ["Ga", 0.6673, 0.3395, 0.9994], ["Ga", 0.8393, 0.6679, 0.0016], ["Ga", 0.838, 0.1702, 0.0006], ["N", 0.1662, 0.6682, 0.0125], ["N", 0.3365, 0.0027, 0.0129], ["N", 0.169, 0.1665, 0.013], ["N", 0.3323, 0.5, 0.0117], ["N", 0.4983, 0.8304, 0.0129], ["N", 0.5009, 0.3366, 0.013], ["N", 0.6695, 0.6682, 0.0134], ["N", 0.8327, 0.0016, 0.0135], ["N", 0.6684, 0.1693, 0.0124], ["N", 0.8357, 0.4985, 0.013], ["N", 0.0052, 0.8363, 0.0139], ["N", 0.005, 0.3366, 0.0117], ["Ga", 0.1664, 0.6664, 0.0518], ["Ga", 0.3333, 0.0003, 0.0524], ["Ga", 0.1674, 0.1676, 0.0522], ["Ga", 0.3329, 0.4999, 0.0514], ["Ga", 0.4991, 0.8321, 0.0523], ["Ga", 0.5004, 0.334, 0.0522], ["Ga", 0.6668, 0.6664, 0.0525], ["Ga", 0.8331, 0.0003, 0.0528], ["Ga", 0.6672, 0.1675, 0.0521], ["Ga", 0.8342, 0.4993, 0.0521], ["Ga", 0.001, 0.8337, 0.0528], ["Ga", 0.0017, 0.3347, 0.0514], ["N", 0.0, 0.5, 0.0654], ["N", 0.1667, 0.8333, 0.0654], ["N", 0.0, 0.0, 0.0654], ["N", 0.1667, 0.3333, 0.0654], ["N", 0.3333, 0.6667, 0.0654], ["N", 0.3333, 0.1667, 0.0654], ["N", 0.5, 0.5, 0.0654], ["N", 0.6667, 0.8333, 0.0654], ["N", 0.5, 0.0, 0.0654], ["N", 0.6667, 0.3333, 0.0654], ["N", 0.8333, 0.6667, 0.0654], ["N", 0.8333, 0.1667, 0.0654], ["Ga", 0.0, 0.5, 0.1049], ["Ga", 0.1667, 0.8333, 0.1049], ["Ga", 0.0, 0.0, 0.1049], ["Ga", 0.1667, 0.3333, 0.1049], ["Ga", 0.3333, 0.6667, 0.1049], ["Ga", 0.3333, 0.1667, 0.1049], ["Ga", 0.5, 0.5, 0.1049], ["Ga", 0.6667, 0.8333, 0.1049], ["Ga", 0.5, 0.0, 0.1049], ["Ga", 0.6667, 0.3333, 0.1049], ["Ga", 0.8333, 0.6667, 0.1049], ["Ga", 0.8333, 0.1667, 0.1049], ["N", 0.1667, 0.6667, 0.1178], ["N", 0.3333, 1.0, 0.1178], ["N", 0.1667, 0.1667, 0.1178], ["N", 0.3333, 0.5, 0.1178], ["N", 0.5, 0.8333, 0.1178], ["N", 0.5, 0.3333, 0.1178], ["N", 0.6667, 0.6667, 0.1178], ["N", 0.8333, 1.0, 0.1178], ["N", 0.6667, 0.1667, 0.1178], ["N", 0.8333, 0.5, 0.1178], ["N", 0.0, 0.8333, 0.1178], ["N", 1.0, 0.3333, 0.1178], ["Ga", 0.1667, 0.6667, 0.1573], ["Ga", 0.3333, 1.0, 0.1573], ["Ga", 0.1667, 0.1667, 0.1573], ["Ga", 0.3333, 0.5, 0.1573], ["Ga", 0.5, 0.8333, 0.1573], ["Ga", 0.5, 0.3333, 0.1573], ["Ga", 0.6667, 0.6667, 0.1573], ["Ga", 0.8333, 1.0, 0.1573], ["Ga", 0.6667, 0.1667, 0.1573], ["Ga", 0.8333, 0.5, 0.1573], ["Ga", 0.0, 0.8333, 0.1573], ["Ga", 1.0, 0.3333, 0.1573], ["N", 0.0, 0.5, 0.1702], ["N", 0.1667, 0.8333, 0.1702], ["N", 0.0, 0.0, 0.1702], ["N", 0.1667, 0.3333, 0.1702], ["N", 0.3333, 0.6667, 0.1702], ["N", 0.3333, 0.1667, 0.1702], ["N", 0.5, 0.5, 0.1702], ["N", 0.6667, 0.8333, 0.1702], ["N", 0.5, 0.0, 0.1702], ["N", 0.6667, 0.3333, 0.1702], ["N", 0.8333, 0.6667, 0.1702], ["N", 0.8333, 0.1667, 0.1702], ["Ga", 0.0, 0.5, 0.2097], ["Ga", 0.1667, 0.8333, 0.2097], ["Ga", 0.0, 0.0, 0.2097], ["Ga", 0.1667, 0.3333, 0.2097], ["Ga", 0.3333, 0.6667, 0.2097], ["Ga", 0.3333, 0.1667, 0.2097], ["Ga", 0.5, 0.5, 0.2097], ["Ga", 0.6667, 0.8333, 0.2097], ["Ga", 0.5, 0.0, 0.2097], ["Ga", 0.6667, 0.3333, 0.2097], ["Ga", 0.8333, 0.6667, 0.2097], ["Ga", 0.8333, 0.1667, 0.2097], ["N", 0.1667, 0.6667, 0.2226], ["N", 0.3333, 1.0, 0.2226], ["N", 0.1667, 0.1667, 0.2226], ["N", 0.3333, 0.5, 0.2226], ["N", 0.5, 0.8333, 0.2226], ["N", 0.5, 0.3333, 0.2226], ["N", 0.6667, 0.6667, 0.2226], ["N", 0.8333, 1.0, 0.2226], ["N", 0.6667, 0.1667, 0.2226], ["N", 0.8333, 0.5, 0.2226], ["N", 0.0, 0.8333, 0.2226], ["N", 1.0, 0.3333, 0.2226], ["H", 0.3333, 1.0, 0.2432], ["H", 0.1667, 0.1667, 0.2432], ["H", 0.3333, 0.5, 0.2432], ["H", 0.5, 0.8333, 0.2432], ["H", 0.6667, 0.6667, 0.2432], ["H", 0.6667, 0.1667, 0.2432], ["H", 0.8333, 0.5, 0.2432], ["H", 0.0, 0.8333, 0.2432], ["H", 1.0, 0.3333, 0.2432], ["O", 0.6646, 0.8322, 0.6032], ["Zn", 0.5053, 0.6664, 0.6194], ["O", 0.506, 0.997, 0.9629], ["Zn", 0.4461, 0.4828, 0.8792], ["Zn", 0.5232, 0.9958, 0.8875], ["Zn", 0.6681, 0.1742, 0.9545], ["Zn", 0.69, 0.6685, 0.9513], ["O", 0.5291, 0.2834, 0.7016], ["O", 0.185, 0.29, 0.8403], ["Sr", 0.3534, 0.5627, 0.7708], ["Zn", 0.7471, 0.8078, 0.8505], ["O", 0.1693, 0.3027, 0.9607], ["O", 0.1492, 0.8574, 0.812], ["Zn", 0.5027, 0.3508, 0.9446], ["O", 0.3404, 0.1716, 0.6038], ["O", 0.8177, 0.514, 0.8738], ["Zn", 0.0729, 0.8869, 0.7307], ["O", 0.3233, 0.6794, 0.9612], ["Zn", 0.2129, 0.832, 0.6717], ["O", 0.3625, 0.8069, 0.6559], ["Zn", 0.7982, 0.3207, 0.8781], ["O", 0.1335, 0.3192, 0.7765], ["Zn", 0.0541, 0.2375, 0.8103], ["Zn", 0.8367, 0.3309, 0.6186], ["O", 0.1807, 0.853, 0.9618], ["Zn", 0.4619, 0.1213, 0.7859], ["O", 0.326, 0.1787, 0.7911], ["Zn", 0.6771, 0.5005, 0.6196], ["Zn", 0.2206, 0.3164, 0.6744], ["Zn", 0.1391, 0.0031, 0.787], ["Zn", 0.5047, 0.1679, 0.618], ["O", 0.3422, 0.6694, 0.6039], ["Zn", 0.3193, 0.9597, 0.8372], ["O", 0.6261, 0.1754, 0.8677], ["O", 0.3397, 0.7158, 0.8005], ["Zn", 0.2141, 0.4357, 0.7175], ["Zn", 0.3735, 0.3277, 0.8209], ["O", 0.9826, 0.3865, 0.8871], ["O", 0.986, 0.9933, 0.9645], ["Zn", 0.0, 0.181, 0.6213], ["O", 0.0576, 0.2442, 0.7059], ["O", 0.7143, 0.3713, 0.8164], ["O", 0.529, 0.3956, 0.9062], ["O", 0.6284, 0.7504, 0.7638], ["O", 0.2555, 0.5043, 0.6801], ["Zn", 0.629, 0.6685, 0.8009], ["O", 0.0472, 0.6678, 0.6566], ["O", 0.8233, 0.0098, 0.9089], ["O", 0.7951, 0.7438, 0.9173], ["Zn", 0.0366, 0.0096, 0.6705], ["O", 0.6239, 0.2218, 0.7651], ["Zn", 0.3523, 0.0138, 0.946], ["O", 0.1707, 0.8412, 0.6044], ["Zn", 0.9668, 0.0645, 0.7264], ["O", 0.5074, 0.4976, 0.6044], ["O", 0.4169, 0.0644, 0.9087], ["O", 0.4978, 0.0, 0.6028], ["Zn", 0.1393, 0.4207, 0.8608], ["O", 0.8344, 0.1614, 0.6032], ["Zn", 0.3282, 0.3301, 0.6214], ["Zn", 0.9077, 0.6529, 0.7839], ["O", 0.3924, 0.8574, 0.8597], ["Zn", 0.9792, 0.8347, 0.8282], ["Zn", 0.4732, 0.8338, 0.8257], ["Zn", 0.9433, 0.9363, 0.8998], ["O", 0.986, 0.508, 0.6032], ["O", 0.4534, 0.7821, 0.716], ["Sr", 0.9477, 0.354, 0.7577], ["O", 0.8395, 0.925, 0.6535], ["Zn", 0.3378, 0.8358, 0.6185], ["Zn", 0.9145, 0.4205, 0.8196], ["O", 0.6526, 0.329, 0.9618], ["O", 0.9436, 0.911, 0.8611], ["Zn", 0.6705, 0.1798, 0.8275], ["Zn", 0.1635, 0.1377, 0.9477], ["Zn", 0.4651, 0.2258, 0.8809], ["O", 0.6722, 0.632, 0.7039], ["Zn", 0.0243, 0.5871, 0.8785], ["Zn", 0.5281, 0.435, 0.7229], ["O", 0.1747, 0.3439, 0.6045], ["O", 0.8639, 0.2221, 0.8115], ["Zn", 0.399, 0.1692, 0.6724], ["Zn", 0.7327, 0.6828, 0.7434], ["Zn", 0.3323, 0.7073, 0.8876], ["Zn", 0.4948, 0.8217, 0.9477], ["O", 0.1163, 0.1748, 0.6488], ["O", 0.8315, 0.167, 0.9622], ["Sr", 0.1517, 0.5239, 0.6385], ["Zn", 0.6541, 0.2846, 0.7297], ["O", 0.6919, 0.4845, 0.747], ["Zn", 0.1616, 0.6806, 0.9447], ["Zn", 0.9956, 0.677, 0.6211], ["Zn", 0.263, 0.7272, 0.725], ["Sr", 0.6581, 0.9996, 0.6393], ["O", 0.5048, 0.4727, 0.7953], ["Zn", 0.4164, 0.6983, 0.6799], ["O", 0.0758, 0.5453, 0.842], ["O", 0.3981, 0.3432, 0.6586], ["O", 0.267, 0.0599, 0.8627], ["Zn", 0.9995, 0.8337, 0.9473], ["Zn", 0.6218, 0.8772, 0.7346], ["Zn", 0.6319, 0.3995, 0.7828], ["O", 0.1123, 0.9845, 0.9189], ["Zn", 0.6926, 0.4931, 0.8421], ["O", 0.4935, 0.0281, 0.8147], ["Zn", 0.1741, 0.0141, 0.6221], ["O", 0.6264, 0.6647, 0.8744], ["Zn", 0.6871, 0.3196, 0.6732], ["O", 0.5568, 0.1545, 0.6541], ["O", 0.3516, 0.398, 0.7341], ["Zn", 0.2234, 0.9323, 0.8953], ["O", 0.5567, 0.6843, 0.6574], ["O", 0.7223, 0.497, 0.6569], ["O", 0.8175, 0.3526, 0.7051], ["O", 0.9234, 0.7744, 0.7564], ["O", 0.1173, 0.0581, 0.7494], ["O", 0.0148, 0.0292, 0.8113], ["O", 0.7935, 0.0421, 0.7399], ["O", 0.5196, 0.5135, 0.9626], ["O", 0.0093, 0.0034, 0.6033], ["Zn", 0.1192, 0.0927, 0.8492], ["Sr", 0.8004, 0.9888, 0.7879], ["Zn", 0.8348, 0.8475, 0.6186], ["O", 0.5077, 0.8363, 0.9084], ["O", 0.9467, 0.9048, 0.7023], ["O", 0.9916, 0.5452, 0.7882], ["O", 0.8014, 0.6714, 0.8168], ["Zn", 0.2498, 0.25, 0.7603], ["O", 0.6731, 0.3347, 0.6028], ["Sr", 0.0245, 0.3448, 0.9332], ["O", 0.1673, 0.7266, 0.9029], ["O", 0.8347, 0.6779, 0.6041], ["Zn", 0.7137, 0.5675, 0.8981], ["Zn", 0.1612, 0.6756, 0.8101], ["O", 0.4919, 0.3739, 0.8526], ["Zn", 0.7504, 0.7945, 0.6814], ["O", 0.0174, 0.5121, 0.9605], ["O", 0.6654, 0.8328, 0.963], ["Zn", 0.8285, 0.0005, 0.9476], ["Zn", 0.5624, 0.5155, 0.6699], ["O", 0.1579, 0.8023, 0.7105], ["O", 0.6462, 0.8291, 0.8218], ["Zn", 0.9302, 0.2844, 0.6882], ["Sr", 0.9031, 0.6117, 0.6962], ["O", 0.2992, 0.522, 0.8836], ["O", 0.2219, 0.0069, 0.6604], ["O", 0.9075, 0.2922, 0.6509], ["O", 0.1634, 0.5454, 0.7388], ["O", 0.8554, 0.6762, 0.9652], ["Zn", 0.6663, 0.8128, 0.9023], ["O", 0.3451, 0.173, 0.9618]]}, "structure_after_r2scan": {"lattice_angstrom": [[9.567, 5.524, 0.0], [-9.567, 5.524, 0.0], [0.0, 0.0, 49.536]], "sites_fractional": [["Ga", 0.9993, 0.4997, 0.5667], ["Ga", 0.1675, 0.8329, 0.5663], ["Ga", 0.0018, 0.0001, 0.5657], ["Ga", 0.1684, 0.3363, 0.567], ["Ga", 0.3341, 0.6656, 0.5667], ["Ga", 0.3329, 0.166, 0.5656], ["Ga", 0.502, 0.5002, 0.5662], ["Ga", 0.665, 0.8339, 0.566], ["Ga", 0.501, 0.9987, 0.5659], ["Ga", 0.6678, 0.3328, 0.5653], ["Ga", 0.8334, 0.6673, 0.5657], ["Ga", 0.8337, 0.1648, 0.5664], ["N", 0.167, 0.6659, 0.5539], ["N", 0.3332, 0.9996, 0.5534], ["N", 0.1673, 0.1684, 0.5535], ["N", 0.3355, 0.5003, 0.5536], ["N", 0.4989, 0.8324, 0.553], ["N", 0.5004, 0.333, 0.5534], ["N", 0.6671, 0.667, 0.5533], ["N", 0.8343, 0.999, 0.5534], ["N", 0.6679, 0.1661, 0.5533], ["N", 0.8334, 0.5009, 0.5533], ["N", 0.0012, 0.8329, 0.5534], ["N", 0.0008, 0.3339, 0.5538], ["Ga", 0.1668, 0.6665, 0.5143], ["Ga", 0.3334, 0.9999, 0.514], ["Ga", 0.1667, 0.1673, 0.514], ["Ga", 0.3335, 0.5001, 0.5142], ["Ga", 0.4997, 0.8331, 0.5139], ["Ga", 0.5001, 0.3335, 0.5139], ["Ga", 0.6666, 0.6667, 0.514], ["Ga", 0.8334, 0.9999, 0.514], ["Ga", 0.6669, 0.1664, 0.5139], ["Ga", 0.8337, 0.5003, 0.5139], ["Ga", 0.0003, 0.8333, 0.5139], ["Ga", 0.0003, 0.3335, 0.5143], ["N", 0.0, 0.5, 0.5011], ["N", 0.1667, 0.8333, 0.5011], ["N", 0.0, 0.0, 0.5011], ["N", 0.1667, 0.3333, 0.5011], ["N", 0.3333, 0.6667, 0.5011], ["N", 0.3333, 0.1667, 0.5011], ["N", 0.5, 0.5, 0.5011], ["N", 0.6667, 0.8333, 0.5011], ["N", 0.5, 0.0, 0.5011], ["N", 0.6667, 0.3333, 0.5011], ["N", 0.8333, 0.6667, 0.5011], ["N", 0.8333, 0.1667, 0.5011], ["Ga", 0.0, 0.5, 0.4615], ["Ga", 0.1667, 0.8333, 0.4615], ["Ga", 0.0, 0.0, 0.4615], ["Ga", 0.1667, 0.3333, 0.4615], ["Ga", 0.3333, 0.6667, 0.4615], ["Ga", 0.3333, 0.1667, 0.4615], ["Ga", 0.5, 0.5, 0.4615], ["Ga", 0.6667, 0.8333, 0.4615], ["Ga", 0.5, 0.0, 0.4615], ["Ga", 0.6667, 0.3333, 0.4615], ["Ga", 0.8333, 0.6667, 0.4615], ["Ga", 0.8333, 0.1667, 0.4615], ["N", 0.1667, 0.6667, 0.4486], ["N", 0.3333, 1.0, 0.4486], ["N", 0.1667, 0.1667, 0.4486], ["N", 0.3333, 0.5, 0.4486], ["N", 0.5, 0.8333, 0.4486], ["N", 0.5, 0.3333, 0.4486], ["N", 0.6667, 0.6667, 0.4486], ["N", 0.8333, 1.0, 0.4486], ["N", 0.6667, 0.1667, 0.4486], ["N", 0.8333, 0.5, 0.4486], ["N", 0.0, 0.8333, 0.4486], ["N", 1.0, 0.3333, 0.4486], ["Ga", 0.1667, 0.6667, 0.4091], ["Ga", 0.3333, 1.0, 0.4091], ["Ga", 0.1667, 0.1667, 0.4091], ["Ga", 0.3333, 0.5, 0.4091], ["Ga", 0.5, 0.8333, 0.4091], ["Ga", 0.5, 0.3333, 0.4091], ["Ga", 0.6667, 0.6667, 0.4091], ["Ga", 0.8333, 1.0, 0.4091], ["Ga", 0.6667, 0.1667, 0.4091], ["Ga", 0.8333, 0.5, 0.4091], ["Ga", 0.0, 0.8333, 0.4091], ["Ga", 1.0, 0.3333, 0.4091], ["N", 0.0, 0.5, 0.3962], ["N", 0.1667, 0.8333, 0.3962], ["N", 0.0, 0.0, 0.3962], ["N", 0.1667, 0.3333, 0.3962], ["N", 0.3333, 0.6667, 0.3962], ["N", 0.3333, 0.1667, 0.3962], ["N", 0.5, 0.5, 0.3962], ["N", 0.6667, 0.8333, 0.3962], ["N", 0.5, 0.0, 0.3962], ["N", 0.6667, 0.3333, 0.3962], ["N", 0.8333, 0.6667, 0.3962], ["N", 0.8333, 0.1667, 0.3962], ["Ga", 0.0, 0.5, 0.3567], ["Ga", 0.1667, 0.8333, 0.3567], ["Ga", 0.0, 0.0, 0.3567], ["Ga", 0.1667, 0.3333, 0.3567], ["Ga", 0.3333, 0.6667, 0.3567], ["Ga", 0.3333, 0.1667, 0.3567], ["Ga", 0.5, 0.5, 0.3567], ["Ga", 0.6667, 0.8333, 0.3567], ["Ga", 0.5, 0.0, 0.3567], ["Ga", 0.6667, 0.3333, 0.3567], ["Ga", 0.8333, 0.6667, 0.3567], ["Ga", 0.8333, 0.1667, 0.3567], ["N", 0.1667, 0.6667, 0.3438], ["N", 0.3333, 1.0, 0.3438], ["N", 0.1667, 0.1667, 0.3438], ["N", 0.3333, 0.5, 0.3438], ["N", 0.5, 0.8333, 0.3438], ["N", 0.5, 0.3333, 0.3438], ["N", 0.6667, 0.6667, 0.3438], ["N", 0.8333, 1.0, 0.3438], ["N", 0.6667, 0.1667, 0.3438], ["N", 0.8333, 0.5, 0.3438], ["N", 0.0, 0.8333, 0.3438], ["N", 1.0, 0.3333, 0.3438], ["H", 0.3333, 1.0, 0.3232], ["H", 0.1667, 0.1667, 0.3232], ["H", 0.3333, 0.5, 0.3232], ["H", 0.5, 0.8333, 0.3232], ["H", 0.6667, 0.6667, 0.3232], ["H", 0.6667, 0.1667, 0.3232], ["H", 0.8333, 0.5, 0.3232], ["H", 0.0, 0.8333, 0.3232], ["H", 1.0, 0.3333, 0.3232], ["Ga", 0.9992, 0.5004, 0.998], ["Ga", 0.1677, 0.8348, 0.0006], ["Ga", 0.9959, 0.9984, 0.0022], ["Ga", 0.1679, 0.329, 0.9976], ["Ga", 0.3258, 0.6628, 0.9986], ["Ga", 0.3337, 0.1676, 0.0004], ["Ga", 0.4985, 0.5016, 1.0], ["Ga", 0.6642, 0.8318, 0.0012], ["Ga", 0.5001, 0.9981, 0.001], ["Ga", 0.6643, 0.3376, 0.9993], ["Ga", 0.8368, 0.6664, 0.0017], ["Ga", 0.8373, 0.1697, 1.0], ["N", 0.1636, 0.6668, 0.0129], ["N", 0.3352, 0.0014, 0.013], ["N", 0.1662, 0.1645, 0.0133], ["N", 0.3299, 0.4989, 0.012], ["N", 0.4957, 0.8295, 0.0129], ["N", 0.4981, 0.3344, 0.0131], ["N", 0.6675, 0.6671, 0.0135], ["N", 0.8296, 0.0006, 0.0135], ["N", 0.6677, 0.1687, 0.0122], ["N", 0.8329, 0.497, 0.013], ["N", 0.0027, 0.8351, 0.014], ["N", 0.0036, 0.3349, 0.0119], ["Ga", 0.166, 0.6662, 0.052], ["Ga", 0.3334, 0.0003, 0.0524], ["Ga", 0.1671, 0.1673, 0.0523], ["Ga", 0.3324, 0.4997, 0.0516], ["Ga", 0.4988, 0.8322, 0.0523], ["Ga", 0.5001, 0.3337, 0.0523], ["Ga", 0.6666, 0.6665, 0.0525], ["Ga", 0.8326, 0.0004, 0.0527], ["Ga", 0.6672, 0.1675, 0.052], ["Ga", 0.8337, 0.4991, 0.0522], ["Ga", 0.0007, 0.8335, 0.0529], ["Ga", 0.0013, 0.3343, 0.0515], ["N", 0.0, 0.5, 0.0654], ["N", 0.1667, 0.8333, 0.0654], ["N", 0.0, 0.0, 0.0654], ["N", 0.1667, 0.3333, 0.0654], ["N", 0.3333, 0.6667, 0.0654], ["N", 0.3333, 0.1667, 0.0654], ["N", 0.5, 0.5, 0.0654], ["N", 0.6667, 0.8333, 0.0654], ["N", 0.5, 0.0, 0.0654], ["N", 0.6667, 0.3333, 0.0654], ["N", 0.8333, 0.6667, 0.0654], ["N", 0.8333, 0.1667, 0.0654], ["Ga", 0.0, 0.5, 0.1049], ["Ga", 0.1667, 0.8333, 0.1049], ["Ga", 0.0, 0.0, 0.1049], ["Ga", 0.1667, 0.3333, 0.1049], ["Ga", 0.3333, 0.6667, 0.1049], ["Ga", 0.3333, 0.1667, 0.1049], ["Ga", 0.5, 0.5, 0.1049], ["Ga", 0.6667, 0.8333, 0.1049], ["Ga", 0.5, 0.0, 0.1049], ["Ga", 0.6667, 0.3333, 0.1049], ["Ga", 0.8333, 0.6667, 0.1049], ["Ga", 0.8333, 0.1667, 0.1049], ["N", 0.1667, 0.6667, 0.1178], ["N", 0.3333, 1.0, 0.1178], ["N", 0.1667, 0.1667, 0.1178], ["N", 0.3333, 0.5, 0.1178], ["N", 0.5, 0.8333, 0.1178], ["N", 0.5, 0.3333, 0.1178], ["N", 0.6667, 0.6667, 0.1178], ["N", 0.8333, 1.0, 0.1178], ["N", 0.6667, 0.1667, 0.1178], ["N", 0.8333, 0.5, 0.1178], ["N", 0.0, 0.8333, 0.1178], ["N", 1.0, 0.3333, 0.1178], ["Ga", 0.1667, 0.6667, 0.1573], ["Ga", 0.3333, 1.0, 0.1573], ["Ga", 0.1667, 0.1667, 0.1573], ["Ga", 0.3333, 0.5, 0.1573], ["Ga", 0.5, 0.8333, 0.1573], ["Ga", 0.5, 0.3333, 0.1573], ["Ga", 0.6667, 0.6667, 0.1573], ["Ga", 0.8333, 1.0, 0.1573], ["Ga", 0.6667, 0.1667, 0.1573], ["Ga", 0.8333, 0.5, 0.1573], ["Ga", 0.0, 0.8333, 0.1573], ["Ga", 1.0, 0.3333, 0.1573], ["N", 0.0, 0.5, 0.1702], ["N", 0.1667, 0.8333, 0.1702], ["N", 0.0, 0.0, 0.1702], ["N", 0.1667, 0.3333, 0.1702], ["N", 0.3333, 0.6667, 0.1702], ["N", 0.3333, 0.1667, 0.1702], ["N", 0.5, 0.5, 0.1702], ["N", 0.6667, 0.8333, 0.1702], ["N", 0.5, 0.0, 0.1702], ["N", 0.6667, 0.3333, 0.1702], ["N", 0.8333, 0.6667, 0.1702], ["N", 0.8333, 0.1667, 0.1702], ["Ga", 0.0, 0.5, 0.2097], ["Ga", 0.1667, 0.8333, 0.2097], ["Ga", 0.0, 0.0, 0.2097], ["Ga", 0.1667, 0.3333, 0.2097], ["Ga", 0.3333, 0.6667, 0.2097], ["Ga", 0.3333, 0.1667, 0.2097], ["Ga", 0.5, 0.5, 0.2097], ["Ga", 0.6667, 0.8333, 0.2097], ["Ga", 0.5, 0.0, 0.2097], ["Ga", 0.6667, 0.3333, 0.2097], ["Ga", 0.8333, 0.6667, 0.2097], ["Ga", 0.8333, 0.1667, 0.2097], ["N", 0.1667, 0.6667, 0.2226], ["N", 0.3333, 1.0, 0.2226], ["N", 0.1667, 0.1667, 0.2226], ["N", 0.3333, 0.5, 0.2226], ["N", 0.5, 0.8333, 0.2226], ["N", 0.5, 0.3333, 0.2226], ["N", 0.6667, 0.6667, 0.2226], ["N", 0.8333, 1.0, 0.2226], ["N", 0.6667, 0.1667, 0.2226], ["N", 0.8333, 0.5, 0.2226], ["N", 0.0, 0.8333, 0.2226], ["N", 1.0, 0.3333, 0.2226], ["H", 0.3333, 1.0, 0.2432], ["H", 0.1667, 0.1667, 0.2432], ["H", 0.3333, 0.5, 0.2432], ["H", 0.5, 0.8333, 0.2432], ["H", 0.6667, 0.6667, 0.2432], ["H", 0.6667, 0.1667, 0.2432], ["H", 0.8333, 0.5, 0.2432], ["H", 0.0, 0.8333, 0.2432], ["H", 1.0, 0.3333, 0.2432], ["O", 0.6605, 0.8308, 0.603], ["Zn", 0.5034, 0.6674, 0.62], ["O", 0.5051, 0.9977, 0.9626], ["Zn", 0.4059, 0.4568, 0.8808], ["Zn", 0.4902, 0.9707, 0.8873], ["Zn", 0.6713, 0.1762, 0.9541], ["Zn", 0.6811, 0.6622, 0.9516], ["O", 0.5006, 0.2704, 0.7015], ["O", 0.1444, 0.2625, 0.8422], ["Sr", 0.3191, 0.5391, 0.7718], ["Zn", 0.709, 0.7849, 0.8519], ["O", 0.1679, 0.2986, 0.9612], ["O", 0.1094, 0.8291, 0.8125], ["Zn", 0.4881, 0.3423, 0.9454], ["O", 0.3333, 0.1661, 0.6036], ["O", 0.7821, 0.4899, 0.8734], ["Zn", 0.0455, 0.8725, 0.73], ["O", 0.3135, 0.6753, 0.9616], ["Zn", 0.1913, 0.8247, 0.6717], ["O", 0.3376, 0.7914, 0.6565], ["Zn", 0.764, 0.2971, 0.8793], ["O", 0.0987, 0.2973, 0.7784], ["Zn", 0.0152, 0.2143, 0.8118], ["Zn", 0.835, 0.3284, 0.6194], ["O", 0.1743, 0.85, 0.9625], ["Zn", 0.4204, 0.0901, 0.7868], ["O", 0.2884, 0.1541, 0.7927], ["Zn", 0.674, 0.4968, 0.6209], ["Zn", 0.2033, 0.313, 0.674], ["Zn", 0.104, 0.9795, 0.7893], ["Zn", 0.5006, 0.1659, 0.6184], ["O", 0.3396, 0.6684, 0.604], ["Zn", 0.2783, 0.9281, 0.8377], ["O", 0.5928, 0.1514, 0.8687], ["O", 0.3, 0.69, 0.8011], ["Zn", 0.1808, 0.4189, 0.7186], ["Zn", 0.3307, 0.3018, 0.8227], ["O", 0.9472, 0.3649, 0.8886], ["O", 0.9764, 0.9898, 0.965], ["Zn", 0.0055, 0.1696, 0.6185], ["O", 0.0146, 0.2326, 0.7111], ["O", 0.6709, 0.341, 0.8171], ["O", 0.4959, 0.3731, 0.9069], ["O", 0.6024, 0.7305, 0.765], ["O", 0.236, 0.4956, 0.682], ["Zn", 0.5945, 0.6428, 0.8016], ["O", 0.0294, 0.653, 0.6573], ["O", 0.7938, 0.9837, 0.9086], ["O", 0.7649, 0.7192, 0.9162], ["Zn", 0.0069, 0.0009, 0.6708], ["O", 0.5775, 0.1919, 0.7654], ["Zn", 0.347, 0.0086, 0.9462], ["O", 0.1669, 0.8334, 0.6044], ["Zn", 0.9306, 0.046, 0.7283], ["O", 0.5072, 0.4983, 0.6043], ["O", 0.3858, 0.0423, 0.9082], ["O", 0.4972, 0.9987, 0.603], ["Zn", 0.1005, 0.396, 0.8617], ["O", 0.8385, 0.1641, 0.6037], ["Zn", 0.3355, 0.3345, 0.6199], ["Zn", 0.8631, 0.6157, 0.7809], ["O", 0.3543, 0.8284, 0.8606], ["Zn", 0.9362, 0.8009, 0.828], ["Zn", 0.4333, 0.8041, 0.8266], ["Zn", 0.9139, 0.9078, 0.9003], ["O", 0.9845, 0.5008, 0.6039], ["O", 0.4248, 0.7637, 0.7177], ["Sr", 0.9164, 0.3285, 0.756], ["O", 0.8161, 0.9, 0.6534], ["Zn", 0.3399, 0.837, 0.6194], ["Zn", 0.8731, 0.3938, 0.8199], ["O", 0.6428, 0.323, 0.9619], ["O", 0.9046, 0.8754, 0.8615], ["Zn", 0.6297, 0.1524, 0.8288], ["Zn", 0.1533, 0.1298, 0.9477], ["Zn", 0.432, 0.2028, 0.8817], ["O", 0.6404, 0.6114, 0.7045], ["Zn", 0.9893, 0.5644, 0.879], ["Zn", 0.4881, 0.4117, 0.7238], ["O", 0.1744, 0.3383, 0.6045], ["O", 0.8243, 0.1949, 0.8147], ["Zn", 0.3715, 0.1543, 0.6729], ["Zn", 0.6994, 0.66, 0.7436], ["Zn", 0.2994, 0.6822, 0.8886], ["Zn", 0.4862, 0.8178, 0.948], ["O", 0.0491, 0.1779, 0.6552], ["O", 0.8345, 0.1688, 0.9616], ["Sr", 0.156, 0.5312, 0.6392], ["Zn", 0.6205, 0.2682, 0.7308], ["O", 0.6407, 0.4572, 0.7497], ["Zn", 0.1493, 0.6769, 0.9453], ["Zn", 0.9891, 0.6696, 0.6215], ["Zn", 0.2325, 0.7114, 0.7257], ["Sr", 0.6607, 0.0074, 0.6403], ["O", 0.4616, 0.448, 0.7978], ["Zn", 0.4008, 0.691, 0.6813], ["O", 0.0379, 0.5185, 0.8425], ["O", 0.3705, 0.3283, 0.6579], ["O", 0.2268, 0.0301, 0.8627], ["Zn", 0.9941, 0.832, 0.9484], ["Zn", 0.5918, 0.8572, 0.7363], ["Zn", 0.5819, 0.3671, 0.7845], ["O", 0.0885, 0.9719, 0.9189], ["Zn", 0.6515, 0.4633, 0.8424], ["O", 0.4543, 0.9993, 0.8159], ["Zn", 0.1716, 0.0012, 0.6213], ["O", 0.5841, 0.6383, 0.8751], ["Zn", 0.6657, 0.2998, 0.6733], ["O", 0.5171, 0.1313, 0.6549], ["O", 0.3101, 0.3692, 0.735], ["Zn", 0.1924, 0.9094, 0.8954], ["O", 0.5319, 0.6677, 0.6582], ["O", 0.6984, 0.4829, 0.6582], ["O", 0.7911, 0.3383, 0.7091], ["O", 0.8931, 0.7117, 0.7482], ["O", 0.0746, 0.0281, 0.7519], ["O", 0.9739, 0.0031, 0.8125], ["O", 0.7588, 0.0227, 0.7427], ["O", 0.5116, 0.5078, 0.9632], ["O", 0.0066, 0.9985, 0.6036], ["Zn", 0.0786, 0.0612, 0.8493], ["Sr", 0.7562, 0.9701, 0.7906], ["Zn", 0.827, 0.8386, 0.6184], ["O", 0.4771, 0.8149, 0.9088], ["O", 0.9175, 0.8966, 0.7031], ["O", 0.9508, 0.5124, 0.7883], ["O", 0.7666, 0.6406, 0.8143], ["Zn", 0.2091, 0.2236, 0.7617], ["O", 0.6682, 0.3311, 0.6031], ["Sr", 0.0441, 0.3608, 0.9319], ["O", 0.1343, 0.7054, 0.9037], ["O", 0.831, 0.6719, 0.604], ["Zn", 0.6776, 0.5433, 0.8974], ["Zn", 0.1186, 0.6446, 0.8094], ["O", 0.4512, 0.347, 0.8541], ["Zn", 0.7274, 0.7731, 0.6819], ["O", 0.0106, 0.5064, 0.9613], ["O", 0.6574, 0.8286, 0.9633], ["Zn", 0.8197, 0.9969, 0.9469], ["Zn", 0.5379, 0.4972, 0.6709], ["O", 0.1434, 0.8002, 0.7101], ["O", 0.6063, 0.7996, 0.8232], ["Zn", 0.8971, 0.2627, 0.6888], ["Sr", 0.8808, 0.5922, 0.6987], ["O", 0.2543, 0.4902, 0.8875], ["O", 0.1866, 0.9986, 0.6603], ["O", 0.8162, 0.265, 0.6557], ["O", 0.1353, 0.5319, 0.7402], ["O", 0.8494, 0.6743, 0.9653], ["Zn", 0.6356, 0.79, 0.9031], ["O", 0.3343, 0.164, 0.9623]]}, "definitions": "The barrier for holes is the channel's valence edge less the insulator's, and that for electrons is the insulator's conduction edge less the channel's. By our own rule, the glass's valence edge passes over one filled level for every 20 anions, which in oxides usually puts it 0.2 to 0.7 eV under the highest, and with nitrogen can put it further. Its conduction edge passes over up to as many empty levels that are spread over fewer than ten atoms.", "run_times": ["r²SCAN and HSE06 on the channel's crystal (4 atoms): 11 s on 16 vCPUs (Intel Xeon).", "melt, quench and vibrations of the glass with PET-MAD, 6 runs (136 atoms): 1,407 to 2,092 s each on 4 vCPUs (AMD EPYC, Intel Xeon).", "r²SCAN relaxation of the glass in the DFT code, 6 runs (136 atoms): 354 to 804 s each on 16 vCPUs (Intel Xeon).", "levels of the glass in the DFT code, once with HSE06 and twice with dielectric-dependent PBE0, 6 runs (136 atoms): 603 to 1,411 s each on 16 vCPUs (Intel Xeon).", "melt and quench of the insulator on the channel with PET-MAD, 10 runs (319 atoms): 986 to 1,556 s each on 16 vCPUs (AMD EPYC, Intel Xeon).", "r²SCAN relaxation of the stack in the DFT code, 10 runs (409 atoms): 447 to 1,388 s each on 16 vCPUs (Intel Xeon)."]}